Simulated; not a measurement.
{"formula": "CuAg2Al6", "space_group": "Immm", "property": "optical response and colour of a metal", "method": {"name": "r²SCAN", "program": "dft", "known_error": "In our tests on 21 metals, its reflectance near 633 nm missed the measured one by 4 percentage points in the median, but by 19 to 28 in copper, TiN and AuAl₂, and in an earlier test by 38 in VN."}, "notes": ["The spectrum is that of independent particles, without local fields or spin–orbit coupling. The free electrons' damping isn't calculated, but taken as 0.1 eV. The transitions between bands are smeared by 0.1 eV, and their lifetimes, which would smooth peaks and dips, are left out.", "A reflectance is a flat surface's at normal incidence, and the colour is that of its mirror reflection in daylight. They and ε are means over polarisations. The film is free-standing and has that mean ε, and the sunlight is AM1.5G. The sphere is far smaller than the wavelength, and a value for a range is a mean over photon energy. The dip is the lowest clear local minimum from 390 to 750 nm, and its place is only rough.", "r²SCAN puts the filled d bands of Ag too high, so any transitions from them begin too low, in a true metal by some tenths of an eV.", "The lowest plasmon is taken as the first energy at which ε₁ rises through zero with an ε₂ under 2, or under 5 if that zero is sharp. The strongest peak of energy loss can lie far higher. Over 8 eV ε₁ often grazes zero, so the plasmon can be many eV wide, and another zero could have counted. Its energy hasn't been tested against measurement."], "structure": {"cell": {"a": 4.164, "b": 6.028, "c": 12.565}, "sites": [["Cu", "2a", 0, 0, 0], ["Ag", "4i", 0, 0, 0.3351], ["Al", "4h", 0, 0.268, 0.5], ["Al", "8l", 0, 0.2389, 0.1609]], "relaxed_in": "r²SCAN", "starting_structure": "a calculated one from the Alexandria database"}, "values": {"unscreened_plasma_energy_of_free_electrons_eV": 7.25, "least_unscreened_plasma_energy_over_polarisations_eV": 6.52, "polarisation_of_plasmon_and_onset": "along a", "lowest_plasmon_eV": 14.94, "interband_onset_eV": null, "reflectance_percent": {"450 nm": 66, "550 nm": 42, "633 nm": 34, "650 nm": 36}, "permittivity_at_633_nm": {"ε1": 2.3, "ε2": 8.2}, "dip_in_reflectance": {"wavelength_nm": 620, "reflectance_percent": 34}, "interband_ε2": {"0.5 eV": 61, "0.75 eV": 20, "1 eV": 7.9, "1.25 eV": 4.5, "1.5 eV": 4.6, "2 eV": 7.9, "3 eV": 22, "5 eV": 4.2}, "colour_CIELAB": {"L*": 71, "a*": -1, "b*": -23, "C*": 23}, "sunlight_absorbed_by_an_opaque_piece_percent": 31, "daylight_through_a_10_nm_film_percent": 31, "width_of_hyperbolic_range_eV": 0.0, "absorption_of_a_small_sphere_in_water_um2_per_um3": {"400 to 700 nm": 11, "700 to 1350 nm": 7.0}, "mean_interband_ε2_from_800_to_2500_nm": 15}, "ground_state": {"method": "r²SCAN", "program": "dft", "energy_above_hull_meV_per_atom": 18, "magnetic_order": "none"}, "notes_on_the_results": {"notes": ["The free electrons' plasma energy is 7.25 eV (7.7 along a, 6.5 along b and 7.5 along c). The plasmon is given for light polarised along a, where the crystal conducts best. That polarisation's ε₁ first rises through zero at 1.87 eV, but with an ε₂ of 7.0 that is too damped to count as a plasmon. The lowest zero that is sharp, or has little loss, is the plasmon at 14.94 eV.", "Up to 8 eV, the mean ε₂ of the transitions between bands has a local peak of 37 at 2.7 eV. For light polarised along a, the ε₂ of the transitions between bands is already over 1 at 0.3 eV, the lowest energy that is looked at, so no onset is given. A clear window, in which it stays under 1 just above the plasmon, is looked for only where the plasmon lies under 5 eV.", "Between 0.5 and 5 eV, a small sphere of it in water absorbs with its most prominent peak at 1.76 eV, where its cross-section for each volume is 27 μm² per μm³ and ε is −3.7 + 6.0i for the polarisation that absorbs most. By 5 eV that cross-section has risen further, to 97. The sphere's plasmon needs ε₁ near −3.5 and a small ε₂.", "From 2.61 eV to 2.68 eV, ε₁ is negative for one polarisation and positive for another. But to count as hyperbolic it has to be larger in size than ε₂ in both, and no such range is 0.05 eV wide. Within that stretch it comes nearest at 2.65 eV, where ε is 2.7 + 36i along a, −3.2 + 37i along b and 1.2 + 38i along c."]}, "run_times": {"this_property": ["r²SCAN single point with independent-particle optics (9 atoms, 432 k-points, 86 bands, k·p interpolation between the k-points): 91 s on 4 vCPUs (AMD EPYC)."]}}